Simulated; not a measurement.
{"formula": "CaY5N6", "space_group": "C2/m", "property": "optical response and colour of a metal", "method": {"name": "r²SCAN", "program": "dft", "known_error": "In our tests on 21 metals, its reflectance near 633 nm missed the measured one by 4 percentage points in the median, but by 19 to 28 in copper, TiN and AuAl₂, and in an earlier test by 38 in VN."}, "notes": ["The spectrum is that of independent particles, without local fields or spin–orbit coupling. The free electrons' damping isn't calculated, but taken as 0.1 eV. The transitions between bands are smeared by 0.1 eV, and their lifetimes, which would smooth peaks and dips, are left out.", "A reflectance is a flat surface's at normal incidence, and the colour is that of its mirror reflection in daylight. They and ε are means over polarisations. The film is free-standing and has that mean ε, and the sunlight is AM1.5G. The sphere is far smaller than the wavelength, and a value for a range is a mean over photon energy.", "The lowest plasmon is taken as the first energy at which ε₁ rises through zero with an ε₂ under 2, or under 5 if that zero is sharp. The strongest peak of energy loss can lie far higher."], "structure": {"cell": {"a": 6.012, "b": 10.405, "c": 6.005, "beta": 109.53}, "sites": [["Ca", "2a", 0, 0, 0], ["Y", "2d", 0, 0.5, 0.5], ["Y", "4g", 0, 0.333, 0], ["Y", "4h", 0, 0.1658, 0.5], ["N", "4i", 0.2585, 0, 0.7433], ["N", "8j", 0.243, 0.3278, 0.7457]], "relaxed_in": "r²SCAN", "starting_structure": "a calculated one from the Alexandria database"}, "values": {"unscreened_plasma_energy_of_free_electrons_eV": 2.87, "least_unscreened_plasma_energy_over_polarisations_eV": 2.79, "polarisation_of_plasmon_and_onset": "none, as they are those of the mean ε", "lowest_plasmon_eV": 1.32, "interband_onset_eV": null, "width_of_clear_window_above_plasmon_eV": 0.0, "reflectance_percent": {"450 nm": 21, "550 nm": 22, "633 nm": 22, "650 nm": 21}, "permittivity_at_633_nm": {"ε1": 5.2, "ε2": 3.9}, "interband_ε2": {"0.5 eV": 13, "0.75 eV": 6.4, "1 eV": 3.2, "1.25 eV": 1.6, "1.5 eV": 0.94, "2 eV": 3.9, "3 eV": 3.8, "5 eV": 3.1}, "colour_CIELAB": {"L*": 53, "a*": 0, "b*": 2, "C*": 2}, "sunlight_absorbed_by_an_opaque_piece_percent": 69, "daylight_through_a_10_nm_film_percent": 64, "width_of_hyperbolic_range_eV": 0.0, "absorption_of_a_small_sphere_in_water_um2_per_um3": {"400 to 700 nm": 13, "700 to 1350 nm": 16}, "mean_interband_ε2_from_800_to_2500_nm": 4.2}, "ground_state": {"method": "r²SCAN", "program": "dft", "energy_above_hull_meV_per_atom": 52, "magnetic_order": "none"}, "notes_on_the_results": {"notes": ["The free electrons' plasma energy is 2.87 eV (3.0 at 12° from c, 2.8 at 32° from a and 2.8 along b). With the transitions between bands, the lowest plasmon lies at 1.32 eV, where the mean ε₁ rises through zero and ε₂, with the free electrons' part, is 1.5.", "Up to 8 eV, the mean ε₂ of the transitions between bands has a local peak of 4.1 at 2.3 eV. It is already over 1 at 0.3 eV, the lowest energy that is looked at, so no onset is given. It is over 1 at the plasmon, so no clear window, in which it would stay under 1, opens there.", "Between 0.5 and 5 eV, a small sphere of it in water absorbs with its most prominent peak at 1.15 eV, where its cross-section for each volume is 39 μm² per μm³ and ε is −3.0 + 3.0i for the polarisation that absorbs most. The sphere's plasmon needs ε₁ near −3.5 and a small ε₂.", "The remaining notes are on the crystal's structure and ground state.", "The ground state's Fermi level lies about 0.5 eV below a gap of about 1.0 eV, with 1 hole between them for every 12 atoms."]}, "run_times": {"this_property": ["r²SCAN single point with independent-particle optics (12 atoms, 7×7×7 k-mesh, 133 bands, k·p interpolation between the k-points): 70 s on 16 vCPUs (Intel Xeon)."]}}